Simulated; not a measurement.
{"formula": "FeTaTe2", "space_group": "Cm", "property": "effective masses", "method": {"name": "r²SCAN+rVV10 without spin–orbit coupling or phonons, as the bare bands' conductivity masses, averaged over each edge's carriers at 300 K", "program": "The DFT code and BoltzTraP2 26.3.1", "known_error": "We have no test on magnets, whose masses depend strongly on the functional."}, "notes": ["The layers lie in the ab plane.", "A carrier's mass is the harmonic mean over directions.", "The distance to the next band is the least at one k-point, among the states within 0.1 eV of the edge.", "Spin–orbit coupling on its heavy atoms can change the masses markedly.", "The moments are held in their order, which a real crystal may have lost at 300 K. Another order, even of nearly the same energy, can halve or double a heavy mass.", "The remaining notes are on the crystal's structure and ground state.", "r²SCAN's large moments can open a gap in a chalcogenide or pnictide of Fe, Co or Ni that is really a metal, as FeSe is, though a real gap may also be over twice as wide.", "r²SCAN+rVV10 can choose the wrong magnetic order, or give one to a crystal that really has none.", "r²SCAN puts the magnetic metals Cr, Fe and Co too low in energy beside many of their compounds, so this crystal's energy above the hull may be too high."], "caution": "Some of these results are doubtful; see the notes after them.", "values": {"electron_mass_mₑ": 1.2, "electron_masses_by_direction_mₑ": {"along b": 0.66, "at 5° from c": 1.4, "at 5° from the normal to the bc plane": 2.6}, "electron_mass_within_layers_mₑ": 1.1, "electron_density_of_states_mass_mₑ": 2.8, "effective_density_of_conduction_states_at_300_K_per_cm3": 1.1e+20, "distance_to_the_next_conduction_band_of_its_spin_eV": 0.53, "hole_mass_mₑ": 1.3, "hole_masses_by_direction_mₑ": {"along b": 0.57, "at 6° from [101]": 3.6, "at 8° from [10−1]": 4.6}, "hole_mass_within_layers_mₑ": 1.0, "hole_density_of_states_mass_mₑ": 3.7, "effective_density_of_valence_states_at_300_K_per_cm3": 1.7e+20, "distance_to_the_next_valence_band_of_its_spin_eV": 0.17}, "structure": {"cell": {"a": 7.028, "b": 4.061, "c": 6.82, "beta": 90.24}, "sites": [["Fe", "2a", 0, 0, 0], ["Ta", "2a", 0.3375, 0, 0.1397], ["Te", "2a", 0.0062, 0, 0.3811], ["Te", "2a", 0.6676, 0, 0.8595]], "relaxed_in": "r²SCAN+rVV10", "starting_structure": "a calculated one from the Alexandria database"}, "ground_state": {"method": "r²SCAN+rVV10", "program": "dft", "energy_above_hull_meV_per_atom": 98, "magnetic_order": "antiferromagnetic"}, "notes_on_the_results": {"notes": ["The real crystal may be a metal, without these band edges.", "The magnetic cell is twice as large as the crystal's primitive cell. That folds the bands, so the next band can be the same one, brought from another wavevector.", "The remaining notes are on the crystal's structure and ground state.", "The crystal's structure is within 0.1 Å of space group P3m1.", "Another structure of this formula, one built by analogy with a form of CoTaTe₂, in space group P2_1/c, lies 50 meV per atom below the crystal."]}, "run_times": {"this_property": ["r²SCAN+rVV10 single point with band energies, 6 runs (8 atoms, 192 k-points, spin-polarised): from 13 s (bands at 2 k-points) to 52 s (bands at 320 k-points) on 16 vCPUs (AMD EPYC), summing to 3.4 min.", "BoltzTraP2, band interpolation and Boltzmann transport (8 atoms, 12 bands, 587 irreducible k-points): 12 s on 4 vCPUs (AMD EPYC).", "Together these used 56 vCPU-minutes."]}}